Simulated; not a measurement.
{"formula": "WP4O12", "space_group": "C2/m", "property": "band gap and magnetic moments under pressure", "method": {"name": "r²SCAN+U (U = 3 eV on W), from cells of slightly less and more volume with the shape and atoms relaxed, at 0 K", "program": "dft", "known_error": "In our tests of r²SCAN on nine mostly stiff crystals without moments, the gap's dE/d ln V was on average 1.0 eV from the measured one and its dE/dP 7 meV per GPa, though a soft crystal's error per GPa can be many times that, and those tests say nothing of a magnet's slopes."}, "notes": ["The slopes leave out spin–orbit coupling, which can change them.", "The remaining notes are on the crystal's structure and ground state.", "The gap in r²SCAN+U may be too narrow, but a U on Mo or W can also open a gap in a crystal that is really a metal.", "The magnetic orders were compared without spin–orbit coupling, which is strong on W, and can change which is lowest.", "r²SCAN+U can choose the wrong magnetic order, or give one to a crystal that really has none."], "caution": "Some of these results are doubtful; see the notes after them.", "structure": {"cell": {"a": 17.366, "b": 12.775, "c": 5.313, "beta": 104.69}, "sites": [["W", "4e", 0.25, 0.25, 0], ["P", "8j", 0.0801, 0.2268, 0.165], ["P", "8j", 0.1921, 0.3819, 0.4607], ["O", "4g", 0, 0.2805, 0], ["O", "4i", 0.3305, 0, 0.6098], ["O", "8j", 0.0714, 0.1331, 0.3071], ["O", "8j", 0.1096, 0.3279, 0.3587], ["O", "8j", 0.136, 0.2273, -0.018], ["O", "8j", 0.2189, 0.3742, 0.7535], ["O", "8j", 0.2514, 0.3455, 0.3189]], "relaxed_in": "r²SCAN+U (U = 3 eV on W)", "starting_structure": "a calculated one from the Materials Project"}, "values": {"gap_slope_with_pressure_meV_per_GPa": 38.0, "gap_slope_with_log_volume_eV": -0.65, "least_direct_gap_slope_with_log_volume_eV": -0.63, "log_moment_slope_with_log_volume": -0.02, "hydrostatic_bulk_modulus_GPa": 17.1}, "ground_state": {"method": "r²SCAN+U", "program": "dft", "energy_above_hull_meV_per_atom": 46, "band_gap_eV": 2.37, "band_gap_with_spin_orbit_eV": 2.35, "magnetic_order": "antiferromagnetic"}, "notes_on_the_results": {"notes": ["With 2% less and more volume (steps of 0.02 in ln V), and the shape and atoms relaxed, in the same magnetic order, the pressure changes by +0.37 and −0.31 GPa, which is a bulk modulus of 17.1 GPa. Each 1% of volume changes a by 0.20%, b by 0.69% and c by 0.25%, and the angles too.", "The r²SCAN+U gap changes by +12 meV when squeezed and by −14 meV when stretched, so dE/d ln V is −0.65 eV and dE/dP is 38.0 meV per GPa.", "The gap stays direct, so the least direct gap has nearly the same slope.", "The integral of the spin density's size, which is 0.13 μB per atom, changes by +0.05% when squeezed and by −0.05% when stretched, so d ln m/d ln V is −0.02.", "Its elastic constants didn't settle whether the structure is mechanically stable, and these results are for it with its symmetry kept.", "A slope of under 1 eV in the volume is within the method's error, so even its sign is unsure.", "The remaining notes are on the crystal's structure and ground state.", "The crystal's relaxation moved far from the starting structure.", "Another structure of this formula, one from the Materials Project in space group C2/c, lies 36 meV per atom below the crystal."]}, "run_times": {"this_property": ["r²SCAN+U relaxation in a fixed cell, 9 runs (68 atoms, 45 k-points, spin-polarised): from 1.7 min (6 steps) to 6.6 min (8 steps) on 16 vCPUs, summing to 38 min.", "r²SCAN+U single point with band energies, 3 runs (68 atoms, 45 k-points, bands at 27 k-points, spin-polarised): 95 s to 1.8 min each on 16 vCPUs (Intel Xeon), summing to 5.0 min.", "Together these used 12 vCPU-hours."]}}